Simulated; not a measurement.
{"formula": "NbVAl2", "space_group": "P4/mmm", "property": "optical response and colour of a metal", "method": {"name": "r²SCAN", "program": "dft", "known_error": "In our tests on 21 metals, its reflectance near 633 nm missed the measured one by 4 percentage points in the median, but by 19 to 28 in copper, TiN and AuAl₂, and in an earlier test by 38 in VN."}, "notes": ["The spectrum is that of independent particles, without local fields or spin–orbit coupling. The free electrons' damping isn't calculated, but taken as 0.1 eV. The transitions between bands are smeared by 0.1 eV, and their lifetimes, which would smooth peaks and dips, are left out.", "A reflectance is a flat surface's at normal incidence, and the colour is that of its mirror reflection in daylight. They and ε are means over polarisations. The film is free-standing and has that mean ε, and the sunlight is AM1.5G. The sphere is far smaller than the wavelength, and a value for a range is a mean over photon energy. The dip is the lowest clear local minimum from 390 to 750 nm, and its place is only rough.", "These are the figures of the magnetic order that is given, and can change much with that order. The plasma energy and colour can be far off if the moments are false.", "The lowest plasmon is taken as the first energy at which ε₁ rises through zero with an ε₂ under 2, or under 5 if that zero is sharp. The strongest peak of energy loss can lie far higher. Over 8 eV ε₁ often grazes zero, so the plasmon can be many eV wide, and another zero could have counted. Its energy hasn't been tested against measurement.", "The remaining notes are on the crystal's structure and ground state.", "r²SCAN can give a metal moments that are too large, or that the real one lacks, and can choose the wrong order."], "values": {"unscreened_plasma_energy_of_free_electrons_eV": 3.98, "least_unscreened_plasma_energy_over_polarisations_eV": 2.81, "polarisation_of_plasmon_and_onset": "along c", "lowest_plasmon_eV": 16.75, "interband_onset_eV": null, "reflectance_percent": {"450 nm": 50, "550 nm": 56, "633 nm": 60, "650 nm": 61}, "permittivity_at_633_nm": {"ε1": -5.8, "ε2": 21}, "dip_in_reflectance": {"wavelength_nm": 410, "reflectance_percent": 47}, "interband_ε2": {"0.5 eV": 61, "0.75 eV": 62, "1 eV": 44, "1.25 eV": 43, "1.5 eV": 34, "2 eV": 20, "3 eV": 14, "5 eV": 8.2}, "plasmonic_quality_−ε1/ε2_at_633_nm": 0.27, "colour_CIELAB": {"L*": 80, "a*": 2, "b*": 7, "C*": 7}, "sunlight_absorbed_by_an_opaque_piece_percent": 38, "daylight_through_a_10_nm_film_percent": 25, "width_of_hyperbolic_range_eV": 0.0, "absorption_of_a_small_sphere_in_water_um2_per_um3": {"400 to 700 nm": 16, "700 to 1350 nm": 4.1}, "mean_interband_ε2_from_800_to_2500_nm": 48}, "structure": {"cell": {"a": 3.894, "c": 4.108}, "sites": [["Nb", "1a", 0, 0, 0], ["V", "1c", 0.5, 0.5, 0], ["Al", "2e", 0, 0.5, 0.5]], "relaxed_in": "r²SCAN", "starting_structure": "a calculated one from the Alexandria database"}, "ground_state": {"method": "r²SCAN", "program": "dft", "energy_above_hull_meV_per_atom": 76, "magnetic_order": "antiferromagnetic"}, "notes_on_the_results": {"notes": ["The free electrons' plasma energy is 3.98 eV (2.8 across c and 5.6 along c). The plasmon is given for light polarised along c, where the crystal conducts best. That polarisation's ε₁ first rises through zero at 2.85 eV, but with an ε₂ of 13 that is too damped to count as a plasmon. The lowest zero that is sharp, or has little loss, is the plasmon at 16.75 eV.", "Up to 8 eV, the mean ε₂ of the transitions between bands has a local peak of 11 at 6.0 eV. For light polarised along c, the ε₂ of the transitions between bands is already over 1 at 0.3 eV, the lowest energy that is looked at, so no onset is given. A clear window, in which it stays under 1 just above the plasmon, is looked for only where the plasmon lies under 5 eV.", "At 633 nm, depending on the polarisation, it reflects 61% across c and 58% along c, a contrast of 4 points by the unrounded values.", "The absorption of a small sphere of it in water has no strong, clear peak between 0.5 and 5 eV, but rises to 53 μm² per μm³ by 5 eV. The sphere's plasmon needs ε₁ near −3.5 and a small ε₂.", "From 0.3 eV, the lowest energy that is looked at, to 1.25 eV, ε₁ is negative for one polarisation and positive for another, and that is the widest of several such stretches. But to count as hyperbolic it has to be larger in size than ε₂ in both, and no such range is 0.05 eV wide. Within that stretch it comes nearest at 0.50 eV, where ε is 36 + 79i across c and −102 + 61i along c."]}, "run_times": {"this_property": ["r²SCAN single point with independent-particle optics (8 atoms, 686 k-points, 94 bands, k·p interpolation between the k-points, spin-polarised): 93 s on 4 vCPUs (AMD EPYC)."]}}